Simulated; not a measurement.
{"material": "W(110) on In₂O₃(0001) (corundum structure)", "family": "metal films on oxides and halides", "design": {"metal": "W(110)", "substrate": "rh-In2O3(0001)"}, "interface": "W(110) on In₂O₃(0001) (corundum structure)", "metal_structure": "bcc", "model": "A clean film on a clean face, at 0 K. It is strained to a common cell with at least six of its atoms to a layer, and never to a smaller one or a multiple of that, even where the two lattices match, so it usually meets the face at many different sites. The work of adhesion is the work to part them, or twice the metal's surface energy if that is less. The contact angle follows from it by the Young–Dupré equation.", "method": "r²SCAN+rVV10 with PAW at 450 eV, in the DFT code. The learned potential PET-MAD searched for the face's reconstruction and the film's placing, and DFT relaxed the lowest that it found, with the ceramic's lower half held and the film's outer layers rigid. There is no dipole correction. Each material's crystal and surface energy, and an insulator's band edges, were calculated once beforehand, and aren't among this design's timed runs.", "check_against_measurements": {"summary": "The work of adhesion was compared with published wetting, mostly read at second hand (Harding 1970, Ogino 1973, Li 1992, Gladkikh 2015, and others). Nearly all is of liquid drops, whose works were divided by 0.78, the median ratio of the liquids' measured tensions to the calculated surface energies. On 46 pairs, changes were 0.73 J/m² off, against 0.84 for predicting none, but changes of substrate alone were no better than predicting none, and Fe, Co and Ni on silica came out about 1 J/m² too low. So the least change is supported only for a change of metal. A single contact angle, fitted to all pairs, does better, at 0.60. Pairs that reacted in the laboratory were left out, though some are allowed here, such as Ti on MgO. The angle was not scored, and the height and the barrier are unchecked. Three pairs that were found later, on Y₂O₃ and BaTiO₃, were missed by 0.4 to 0.6 J/m², and leave those figures nearly as they are. Only 16 of the listed crystals were compared, so the rest are unchecked, as are films of Sb, Bi and compounds.", "properties": {"work of adhesion": {"bar": "missed, with an error in a change of 0.73 J/m² where at most 0.45 was allowed, and 73% of signs right where 80% were needed", "least_change_taken_as_resolved": "0.8 J/m²"}}, "failed": {"a work of adhesion's change between two substrates": "an error in a change of 0.68 J/m², against a bar of 0.45 and 0.60 for predicting no change"}}, "warnings": ["A barrier below about 1 eV may be no barrier at all, since r²SCAN's Fermi level stops near its own conduction edge, which lies up to 0.8 eV below HSE06's."], "caution": "Some of these results are doubtful; see the notes after them.", "work_of_adhesion_J_per_m2": 2.21, "work_to_part_J_per_m2": 2.21, "work_to_part_before_sides_relax_J_per_m2": 4.44, "work_to_part_by_PET_MAD_J_per_m2": 1.5, "given_back_as_sides_relax_J_per_m2": {"film": 0.33, "ceramic": 1.89}, "contact_angle_degrees": 116, "metal_surface_energy_J_per_m2": 3.91, "ceramic_surface_energy_mean_of_both_faces_J_per_m2": 1.58, "first_layer_above_highest_ceramic_atom_angstrom": 1.92, "first_layer_to_nearest_ceramic_atom": {"W–In": {"least_angstrom": 2.66, "mean_angstrom": 2.99, "film_atoms": 14, "film_atoms_near_the_least": 9, "near_means_within_angstrom": 0.35}, "W–O": {"least_angstrom": 1.93, "mean_angstrom": 2.33, "film_atoms": 14, "film_atoms_near_the_least": 10, "near_means_within_angstrom": 0.35}}, "in_the_top_angstrom_of_a_cell_of_the_bare_face": "1 In and 3 O", "area_angstrom2": 104.7, "film_principal_strains": [0.0649, -0.0063], "angle_as_laid_between_film_shortest_in_plane_bond_and_face_shortest_repeat_degrees": 0.0, "k_mesh": [5, 2, 1], "electron_barrier_with_HSE06_edges_eV": -1.15, "ceramic_HSE06_gap_on_its_mesh_eV": 2.8, "barrier_range_over_the_middle_atoms_eV": 0.51, "barrier_definition": "The bulk's HSE06 conduction edge, lined up on the electrostatic potential at the slab's middle atoms, less the slab's r²SCAN+rVV10 Fermi level. The range is the span of those atoms' line-ups. That span is between single sites of a thin, relaxed slab, and isn't the mean's error. In 173 test designs the innermost atoms alone moved the mean by at most about 0.25 eV.", "bulk_HSE06_and_r2SCAN_edges_seconds_on_16_CPUs": 55, "structure_relaxed_by_PET_MAD": {"cell_angstrom": [[5.497, 0.0, 0.0], [-0.0, 19.043, 0.0], [0.0, 0.0, 27.482]], "elements": ["In", "In", "In", "In", "O", "O", "O", "O", "O", "O", "O", "O", "O", "O", "O", "O", "In", "In", "In", "In", "In", "In", "In", "In", "O", "O", "O", "O", "O", "O", "O", "O", "O", "O", "O", "O", "In", "In", "In", "In", "In", "In", "In", "In", "O", "O", "O", "O", "O", "O", "O", "O", "O", "O", "O", "O", "In", "In", "In", "In", "In", "In", "In", "In", "O", "O", "O", "O", "O", "O", "O", "O", "O", "O", "O", "O", "In", "In", "In", "In", "W", "W", "W", "W", "W", "W", "W", "W", "W", "W", "W", "W", "W", "W", "W", "W", "W", "W", "W", "W", "W", "W", "W", "W", "W", "W", "W", "W", "W", "W", "W", "W", "W", "W", "W", "W", "W", "W", "W", "W", "W", "W", "W", "W", "W", "W", "W", "W", "W", "W", "W", "W", "W", "W", "W", "W"], "positions_angstrom": [[2.747, 11.11, 5.5], [5.496, 15.871, 5.5], [2.747, 1.589, 5.5], [5.496, 6.35, 5.5], [0.769, 11.215, 5.641], [3.518, 15.975, 5.641], [0.769, 1.693, 5.641], [3.518, 6.454, 5.641], [0.897, 14.105, 5.643], [3.646, 18.866, 5.643], [0.897, 4.583, 5.643], [3.646, 9.344, 5.643], [3.828, 12.77, 5.644], [1.08, 17.53, 5.644], [3.828, 3.248, 5.644], [1.08, 8.009, 5.644], [5.497, 9.523, 6.588], [2.748, 14.283, 6.588], [5.497, 0.001, 6.588], [2.748, 4.762, 6.588], [5.497, 12.696, 7.047], [2.748, 17.457, 7.047], [5.497, 3.174, 7.047], [2.749, 7.935, 7.047], [4.664, 10.962, 8.082], [1.915, 15.723, 8.082], [4.664, 1.441, 8.082], [1.915, 6.201, 8.082], [1.918, 12.838, 8.079], [4.667, 17.598, 8.079], [1.918, 3.316, 8.079], [4.667, 8.077, 8.079], [4.413, 14.285, 8.082], [1.664, 0.003, 8.082], [4.413, 4.764, 8.082], [1.664, 9.524, 8.082], [2.749, 11.108, 8.978], [-0.0, 15.869, 8.978], [2.749, 1.587, 8.978], [-0.0, 6.348, 8.978], [0.005, 9.516, 9.61], [2.741, 14.284, 9.598], [-0.002, 0.028, 9.578], [2.757, 4.744, 9.577], [3.563, 9.632, 10.588], [0.784, 14.461, 10.591], [3.622, 0.149, 10.628], [0.838, 4.894, 10.56], [3.58, 12.575, 10.634], [0.758, 17.349, 10.611], [3.723, 3.055, 10.496], [0.794, 7.74, 10.588], [1.098, 11.119, 10.639], [3.796, 15.882, 10.598], [1.21, 1.52, 10.578], [3.727, 6.312, 10.655], [0.023, 12.739, 11.582], [2.674, 17.496, 11.484], [0.175, 3.104, 11.537], [2.664, 7.918, 11.651], [2.82, 11.076, 12.028], [-0.089, 15.892, 12.09], [2.981, 1.766, 12.011], [-0.079, 6.21, 11.98], [4.758, 14.302, 13.266], [2.27, 19.496, 13.405], [4.843, 4.343, 13.152], [2.945, 9.358, 13.292], [4.65, 11.636, 13.18], [1.236, 17.033, 13.273], [4.899, 1.662, 12.945], [1.44, 6.741, 13.238], [1.797, 12.208, 13.408], [3.978, 17.271, 13.137], [1.86, 3.299, 12.943], [4.011, 6.957, 13.314], [-0.126, 9.466, 12.993], [2.577, 14.335, 13.009], [0.099, 18.817, 13.198], [2.818, 5.09, 13.276], [7.152, 14.686, 15.574], [7.796, 11.951, 15.35], [8.571, 9.289, 15.284], [9.9, 14.626, 15.34], [4.944, 11.83, 15.203], [5.894, 9.225, 15.636], [6.731, 6.623, 15.349], [7.408, 3.592, 15.428], [8.057, 0.916, 15.256], [9.528, 6.698, 15.378], [4.809, 3.957, 15.198], [5.26, 1.262, 15.527], [6.325, 17.258, 15.457], [9.17, 17.279, 15.237], [8.095, 16.029, 17.569], [8.872, 13.282, 17.552], [9.602, 10.616, 17.551], [5.296, 16.024, 17.576], [6.076, 13.287, 17.553], [6.885, 10.634, 17.576], [7.672, 7.849, 17.572], [8.444, 5.134, 17.506], [9.202, 2.453, 17.546], [4.89, 7.874, 17.609], [5.698, 5.154, 17.499], [6.459, 2.434, 17.569], [7.245, -0.311, 17.502], [4.483, -0.302, 17.516], [7.064, 14.668, 19.746], [7.849, 11.948, 19.746], [8.634, 9.227, 19.746], [9.812, 14.668, 19.746], [5.1, 11.948, 19.746], [5.886, 9.227, 19.746], [6.671, 6.507, 19.746], [7.456, 3.786, 19.746], [8.242, 1.066, 19.746], [9.42, 6.507, 19.746], [4.708, 3.786, 19.746], [5.493, 1.066, 19.746], [6.278, 17.389, 19.746], [9.027, 17.389, 19.746], [8.046, 16.029, 21.982], [8.831, 13.308, 21.982], [9.616, 10.588, 21.982], [5.297, 16.029, 21.982], [6.082, 13.308, 21.982], [6.868, 10.588, 21.982], [7.653, 7.867, 21.982], [8.438, 5.147, 21.982], [9.224, 2.426, 21.982], [4.904, 7.867, 21.982], [5.69, 5.147, 21.982], [6.475, 2.426, 21.982], [7.26, -0.294, 21.982], [4.512, -0.294, 21.982]]}, "structure_relaxed_by_DFT": {"cell_angstrom": [[5.497, 0.0, 0.0], [-0.0, 19.043, 0.0], [0.0, 0.0, 27.482]], "elements": ["In", "In", "In", "In", "O", "O", "O", "O", "O", "O", "O", "O", "O", "O", "O", "O", "In", "In", "In", "In", "In", "In", "In", "In", "O", "O", "O", "O", "O", "O", "O", "O", "O", "O", "O", "O", "In", "In", "In", "In", "In", "In", "In", "In", "O", "O", "O", "O", "O", "O", "O", "O", "O", "O", "O", "O", "In", "In", "In", "In", "In", "In", "In", "In", "O", "O", "O", "O", "O", "O", "O", "O", "O", "O", "O", "O", "In", "In", "In", "In", "W", "W", "W", "W", "W", "W", "W", "W", "W", "W", "W", "W", "W", "W", "W", "W", "W", "W", "W", "W", "W", "W", "W", "W", "W", "W", "W", "W", "W", "W", "W", "W", "W", "W", "W", "W", "W", "W", "W", "W", "W", "W", "W", "W", "W", "W", "W", "W", "W", "W", "W", "W", "W", "W", "W", "W"], "positions_angstrom": [[2.747, 11.11, 5.5], [5.496, 15.871, 5.5], [2.747, 1.589, 5.5], [5.496, 6.35, 5.5], [0.769, 11.215, 5.641], [3.518, 15.975, 5.641], [0.769, 1.693, 5.641], [3.518, 6.454, 5.641], [0.897, 14.105, 5.643], [3.646, 18.866, 5.643], [0.897, 4.583, 5.643], [3.646, 9.344, 5.643], [3.828, 12.77, 5.644], [1.08, 17.53, 5.644], [3.828, 3.248, 5.644], [1.08, 8.009, 5.644], [5.497, 9.523, 6.588], [2.748, 14.283, 6.588], [5.497, 0.001, 6.588], [2.748, 4.762, 6.588], [5.497, 12.696, 7.047], [2.748, 17.457, 7.047], [5.497, 3.174, 7.047], [2.749, 7.935, 7.047], [4.664, 10.962, 8.082], [1.915, 15.723, 8.082], [4.664, 1.441, 8.082], [1.915, 6.201, 8.082], [1.918, 12.838, 8.079], [4.667, 17.598, 8.079], [1.918, 3.316, 8.079], [4.667, 8.077, 8.079], [4.413, 14.285, 8.082], [1.664, 0.003, 8.082], [4.413, 4.764, 8.082], [1.664, 9.524, 8.082], [2.749, 11.108, 8.978], [-0.0, 15.869, 8.978], [2.749, 1.587, 8.978], [-0.0, 6.348, 8.978], [0.009, 9.519, 9.629], [2.744, 14.277, 9.618], [-0.006, 0.03, 9.585], [2.758, 4.743, 9.584], [3.545, 9.62, 10.528], [0.78, 14.465, 10.564], [3.629, 0.153, 10.638], [0.84, 4.875, 10.54], [3.612, 12.562, 10.608], [0.755, 17.342, 10.57], [3.718, 3.049, 10.49], [0.774, 7.72, 10.561], [1.111, 11.132, 10.618], [3.797, 15.895, 10.559], [1.216, 1.512, 10.577], [3.716, 6.308, 10.658], [0.05, 12.748, 11.591], [2.666, 17.492, 11.457], [0.175, 3.094, 11.528], [2.643, 7.918, 11.63], [2.855, 11.055, 12.003], [-0.089, 15.888, 12.061], [2.976, 1.786, 12.024], [-0.082, 6.177, 11.967], [4.744, 14.308, 13.214], [2.247, 19.532, 13.414], [4.794, 4.322, 13.101], [3.016, 9.335, 13.242], [4.659, 11.645, 13.162], [1.228, 17.058, 13.206], [4.908, 1.652, 12.939], [1.461, 6.722, 13.188], [1.806, 12.17, 13.364], [3.974, 17.252, 13.108], [1.838, 3.316, 12.955], [4.033, 6.936, 13.32], [-0.105, 9.462, 12.99], [2.566, 14.316, 13.014], [0.052, 18.794, 13.166], [2.818, 5.096, 13.294], [7.155, 14.707, 15.547], [7.775, 11.947, 15.301], [8.577, 9.289, 15.27], [9.904, 14.638, 15.303], [4.942, 11.81, 15.197], [5.892, 9.24, 15.595], [6.726, 6.657, 15.314], [7.382, 3.572, 15.362], [8.13, 0.955, 15.252], [9.576, 6.721, 15.319], [4.747, 3.91, 15.195], [5.302, 1.265, 15.437], [6.378, 17.261, 15.388], [9.152, 17.291, 15.217], [8.109, 16.047, 17.526], [8.862, 13.298, 17.508], [9.603, 10.616, 17.516], [5.308, 16.033, 17.525], [6.072, 13.284, 17.508], [6.894, 10.635, 17.535], [7.685, 7.862, 17.525], [8.454, 5.142, 17.465], [9.208, 2.456, 17.522], [4.904, 7.874, 17.563], [5.708, 5.154, 17.452], [6.454, 2.425, 17.517], [7.261, -0.298, 17.464], [4.494, -0.298, 17.469], [7.073, 14.675, 19.693], [7.858, 11.955, 19.693], [8.644, 9.234, 19.693], [9.822, 14.675, 19.693], [5.11, 11.955, 19.693], [5.895, 9.234, 19.693], [6.68, 6.514, 19.693], [7.466, 3.794, 19.693], [8.251, 1.073, 19.693], [9.429, 6.514, 19.693], [4.717, 3.794, 19.693], [5.502, 1.073, 19.693], [6.288, 17.396, 19.693], [9.036, 17.396, 19.693], [8.055, 16.036, 21.928], [8.84, 13.315, 21.928], [9.626, 10.595, 21.928], [5.306, 16.036, 21.928], [6.092, 13.315, 21.928], [6.877, 10.595, 21.928], [7.662, 7.874, 21.928], [8.448, 5.154, 21.928], [9.233, 2.433, 21.928], [4.914, 7.874, 21.928], [5.699, 5.154, 21.928], [6.484, 2.433, 21.928], [7.27, -0.287, 21.928], [4.521, -0.287, 21.928]]}, "notes_on_the_results": {"known_limit": "The work to part is the strained film's, while the metal's surface energy is the unstrained one. The contact angle, the cap on the work of adhesion and any interface energy therefore mix the two, and may be biased where the strain changes the film's area by over 5%, as it does in this cell. The size of that bias wasn't calculated. The size of a negative barrier is unsure. Such a value says only that this method finds no barrier, with r²SCAN+rVV10's Fermi level above even HSE06's bulk conduction edge. Electrons can then enter the ceramic and bend its bands over 1 to 3 nm, so the value depends on the depth at which it's read, which here is the middle of a thin slab. On TiO₂ and titanates, and less so on NaTaO₃ and WO₃, a negative value may come more from the line-up than from bending, as it depends on which atoms place the edge. Which atoms place the edge correctly wasn't established.", "warnings": ["The ceramic's top, from which the height is taken, is at its highest O, and 0.34 Å above the bare face's. Of the atoms in its outer 1 Å, 10 of 12 O have risen by 0.15 to 0.46 Å and 1 of 4 In has risen by 0.23 Å. The rest have kept their heights within 0.1 Å.", "Relaxed from where they part, the two sides would give 2.45 J/m². The work to part is less, since a side lies lower when it's relaxed as it was first made."]}, "run_times": ["search of a film's placings with PET-MAD (136 atoms): 189 s on 16 vCPUs (AMD EPYC).", "r²SCAN+rVV10 relaxation of a slab, 6 runs (56 to 136 atoms): 57 to 951 s each on 16 vCPUs (AMD EPYC, Intel Xeon).", "r²SCAN+rVV10 levels of a slab (136 atoms): 103 s on 16 vCPUs (AMD EPYC)."]}